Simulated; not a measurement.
{"formula": "SrYGa3O7", "space_group": "Cmm2", "property": "phonon spectrum", "method": {"name": "harmonic phonons by finite displacements in r²SCAN", "program": "Our DFT code for the forces and phonopy 4.13 for the interpolation, with our own scripts for the force constants and sums", "known_error": "In our tests of r²SCAN, 11 of 136 crystals with a measured structure had an imaginary mode, and in 7 crystals whose lowest mode was at 20i to 73i cm⁻¹, VASP's lay within 9 cm⁻¹ of it."}, "notes": ["The force constants are from frozen waves at 6 distinct wavevectors, on a superlattice that is at least 10 Å across.", "The LO–TO splitting is from Born charges and ε∞ found by perturbation theory in our DFT code with r²SCAN.", "The optical frequencies at Γ are without the shift of the longitudinal modes.", "The zone's boundary is listed only where a wave doubles the cell.", "The dispersion's lines are in the reciprocal axes of the conventional cell, and run from Γ up to the wave that doubles the primitive cell. A point with * is interpolated, which is least sure for the lowest branches, and can make a real mode imaginary. At ζ = 0 the longitudinal modes have their shift for that direction.", "A negative frequency is an imaginary one.", "Wavevectors q are in the reciprocal axes of the conventional cell.", "The remaining notes are on the crystal's structure and ground state.", "The gap in r²SCAN is typically 20 to 30% too narrow, by our tests."], "caution": "Some of these results are doubtful; see the notes after them.", "values": {"has_imaginary_modes": true, "most_imaginary_frequency_cm-1": -69, "most_imaginary_at": "q = (1, 0, 1/2)", "highest_frequency_cm-1": 831, "optical_frequencies_at_gamma_cm-1": [-38, 17, 65, 84, 98, 109, 111, 116, 117, 122, 139, 142, 147, 155, 155, 156, 173, 173, 173, 182, 188, 211, 213, 213, 213, 225, 226, 227, 236, 241, 245, 259, 261, 268, 275, 293, 295, 306, 314, 315, 326, 353, 388, 427, 430, 468, 504, 506, 513, 521, 534, 538, 538, 543, 559, 614, 645, 662, 664, 667, 671, 681, 698, 705, 733, 762, 790, 790, 816], "highest_longitudinal_frequency_at_gamma_cm-1": 831, "frequencies_at_zone_boundary_cm-1": {"q = (1, 0, 1/2)": [-69, -37, 64, 77, 84, 89, 99, 103, 111, 112, 118, 119, 125, 131, 139, 146, 147, 152, 156, 166, 166, 170, 177, 181, 184, 190, 198, 206, 213, 219, 222, 226, 238, 242, 243, 269, 271, 280, 304, 304, 326, 326, 344, 347, 353, 362, 382, 382, 483, 506, 512, 513, 526, 527, 562, 568, 572, 575, 615, 649, 668, 676, 679, 680, 694, 712, 720, 749, 758, 762, 795, 810], "q = (1/2, 1/2, 0)": [-50, 7, 53, 66, 67, 76, 95, 96, 108, 113, 118, 122, 130, 133, 134, 142, 148, 148, 158, 166, 170, 172, 188, 189, 191, 204, 210, 210, 221, 224, 226, 232, 240, 244, 258, 269, 278, 287, 290, 309, 313, 327, 329, 348, 395, 399, 415, 437, 469, 504, 509, 510, 528, 531, 537, 542, 552, 553, 639, 642, 649, 662, 675, 679, 697, 710, 726, 742, 755, 785, 796, 824], "q = (1/2, 1/2, 1/2)": [-46, 53, 76, 77, 80, 88, 98, 100, 104, 108, 110, 115, 122, 125, 132, 140, 140, 149, 157, 163, 168, 172, 177, 188, 188, 193, 200, 211, 216, 219, 221, 227, 236, 245, 255, 262, 282, 282, 298, 311, 318, 318, 338, 343, 350, 359, 385, 391, 485, 507, 508, 519, 532, 534, 545, 547, 580, 583, 635, 637, 650, 676, 676, 689, 692, 714, 737, 737, 746, 778, 791, 810], "q = (1, 0, 0)": [23, 39, 44, 71, 80, 82, 83, 94, 96, 101, 106, 109, 111, 135, 140, 146, 153, 157, 172, 173, 176, 179, 183, 183, 188, 196, 200, 209, 213, 216, 221, 234, 239, 240, 269, 274, 277, 282, 286, 311, 315, 328, 336, 345, 392, 399, 411, 442, 469, 504, 506, 514, 528, 534, 541, 542, 550, 556, 615, 644, 663, 664, 679, 679, 699, 709, 726, 734, 767, 779, 799, 820], "q = (0, 0, 1/2)": [37, 44, 67, 79, 79, 80, 87, 89, 102, 106, 115, 116, 121, 121, 135, 138, 143, 146, 153, 164, 168, 176, 179, 186, 193, 209, 211, 213, 216, 217, 219, 240, 242, 247, 252, 269, 270, 273, 288, 306, 309, 316, 319, 359, 362, 364, 382, 391, 483, 507, 509, 526, 531, 539, 541, 547, 560, 595, 616, 649, 666, 667, 674, 681, 695, 711, 714, 754, 759, 783, 787, 810]}, "dispersion_cm-1": {"(ζ, 0, 0)": {"ζ = 0": [-38, 0, 0, 0, 18, 65, 84, 98, 109, 114, 117, 122, 129, 139, 142, 147, 155, 156, 158, 173, 173, 173, 182, 188, 211, 213, 213, 213, 226, 227, 227, 236, 241, 245, 261, 268, 275, 282, 293, 306, 314, 314, 315, 353, 388, 396, 427, 454, 468, 504, 506, 513, 526, 533, 538, 543, 543, 559, 614, 645, 662, 667, 671, 673, 698, 705, 733, 735, 762, 789, 790, 831], "ζ = 1/3*": [-40, 22, 31, 36, 64, 65, 88, 99, 108, 108, 116, 119, 124, 130, 139, 149, 149, 152, 168, 171, 172, 179, 183, 187, 201, 202, 208, 215, 224, 225, 229, 229, 238, 257, 262, 271, 273, 284, 292, 303, 310, 316, 330, 351, 389, 399, 422, 449, 469, 504, 506, 514, 527, 531, 542, 542, 545, 557, 615, 645, 662, 666, 673, 675, 697, 708, 727, 744, 755, 788, 793, 829], "ζ = 1/2*": [-37, 31, 45, 50, 64, 91, 92, 101, 101, 106, 110, 114, 120, 124, 137, 144, 148, 154, 166, 170, 179, 181, 184, 187, 193, 199, 205, 209, 222, 223, 229, 230, 235, 258, 264, 271, 272, 285, 285, 304, 317, 321, 336, 347, 390, 402, 417, 445, 470, 505, 505, 514, 529, 530, 541, 545, 545, 556, 615, 644, 662, 665, 675, 677, 697, 710, 725, 748, 751, 786, 795, 827], "ζ = 1": [23, 39, 44, 71, 80, 82, 83, 94, 96, 101, 106, 109, 111, 135, 140, 146, 153, 157, 172, 173, 176, 179, 183, 183, 188, 196, 200, 209, 213, 216, 221, 234, 239, 240, 269, 274, 277, 282, 286, 311, 315, 328, 336, 345, 392, 399, 411, 442, 469, 504, 506, 514, 528, 534, 541, 542, 550, 556, 615, 644, 663, 664, 679, 679, 699, 709, 726, 734, 767, 779, 799, 820]}, "(0, ζ, 0)": {"ζ = 0": [-38, 0, 0, 0, 17, 65, 85, 108, 111, 116, 117, 121, 125, 139, 142, 147, 155, 155, 156, 173, 173, 174, 182, 188, 211, 213, 213, 216, 225, 227, 232, 240, 241, 245, 259, 261, 268, 293, 295, 306, 314, 314, 326, 353, 366, 397, 427, 430, 468, 504, 507, 513, 521, 533, 538, 543, 548, 559, 639, 647, 662, 664, 667, 681, 698, 705, 730, 733, 762, 789, 790, 816], "ζ = 1/2*": [-60, 33, 38, 53, 74, 88, 91, 95, 101, 106, 110, 120, 124, 128, 136, 151, 154, 155, 160, 166, 173, 176, 184, 189, 199, 208, 209, 212, 218, 222, 232, 232, 237, 244, 251, 268, 273, 288, 299, 309, 313, 325, 336, 340, 384, 397, 420, 435, 469, 504, 508, 511, 527, 534, 538, 540, 553, 555, 637, 643, 653, 662, 677, 680, 699, 707, 729, 732, 765, 782, 797, 818], "ζ = 1": [23, 39, 44, 71, 80, 82, 83, 94, 96, 101, 106, 109, 111, 135, 140, 146, 153, 157, 172, 173, 176, 179, 183, 183, 188, 196, 200, 209, 213, 216, 221, 234, 239, 240, 269, 274, 277, 282, 286, 311, 315, 328, 336, 345, 392, 399, 411, 442, 469, 504, 506, 514, 528, 534, 541, 542, 550, 556, 615, 644, 663, 664, 679, 679, 699, 709, 726, 734, 767, 779, 799, 820]}, "(0, 0, ζ)": {"ζ = 0": [-38, 0, 0, 0, 17, 65, 84, 98, 109, 111, 116, 117, 122, 140, 142, 147, 155, 156, 166, 173, 173, 173, 186, 188, 211, 213, 213, 222, 225, 226, 235, 236, 245, 251, 259, 265, 268, 275, 293, 295, 314, 314, 315, 326, 354, 388, 427, 430, 471, 506, 513, 515, 521, 533, 538, 538, 545, 610, 614, 645, 664, 667, 671, 681, 682, 705, 731, 750, 762, 790, 791, 816], "ζ = 1/4*": [7, 30, 34, 55, 75, 80, 87, 93, 103, 111, 115, 117, 129, 129, 138, 138, 151, 151, 155, 160, 165, 168, 185, 193, 196, 207, 212, 215, 223, 224, 230, 240, 241, 252, 254, 272, 280, 281, 282, 302, 302, 314, 315, 340, 356, 375, 404, 414, 479, 507, 511, 522, 526, 538, 540, 541, 552, 603, 615, 647, 665, 667, 672, 681, 687, 708, 723, 756, 758, 786, 789, 813], "ζ = 1/2": [37, 44, 67, 79, 79, 80, 87, 89, 102, 106, 115, 116, 121, 121, 135, 138, 143, 146, 153, 164, 168, 176, 179, 186, 193, 209, 211, 213, 216, 217, 219, 240, 242, 247, 252, 269, 270, 273, 288, 306, 309, 316, 319, 359, 362, 364, 382, 391, 483, 507, 509, 526, 531, 539, 541, 547, 560, 595, 616, 649, 666, 667, 674, 681, 695, 711, 714, 754, 759, 783, 787, 810]}}, "density_of_states": {"bin_width_cm-1": 50, "percent_of_modes": [2, 8, 13, 12, 12, 7, 7, 4, 2, 1, 9, 3, 3, 7, 4, 4, 1], "percent_imaginary": 1.3}, "mean_frequency_cm-1": null, "zero_point_energy_meV_per_atom": null, "vibrational_entropy_J_per_K_mol_atoms": null, "isochoric_heat_capacity_J_per_K_mol_atoms": null}, "structure": {"cell": {"a": 11.073, "b": 11.364, "c": 5.239}, "sites": [["Sr", "4e", 0, 0.1617, 0], ["Y", "4d", 0.341, 0, 0.0263], ["Ga", "4c", 0.25, 0.25, 0.4991], ["Ga", "4d", 0.1512, 0, 0.4743], ["Ga", "4e", 0, 0.3602, 0.5438], ["O", "2a", 0, 0, 0.3374], ["O", "2b", 0, 0.5, 0.7273], ["O", "4d", 0.1614, 0, 0.8153], ["O", "4e", 0, 0.3762, 0.2001], ["O", "8f", 0.1265, 0.2899, 0.7108], ["O", "8f", 0.2239, 0.1216, 0.2901]], "relaxed_in": "r²SCAN", "starting_structure": "a calculated one from the Materials Project"}, "ground_state": {"method": "r²SCAN", "program": "our DFT code", "energy_above_hull_meV_per_atom": 30, "magnetic_order": "none"}, "notes_on_the_results": {"notes": ["There are imaginary modes at 4 of the 6 wavevectors that were calculated. The lowest calculated mode is 69i cm⁻¹ at q = (1, 0, 1/2). It has 68% of its kinetic energy on O, 16% on Y and 15% on Ga. O moves furthest. So the crystal would distort at 0 K, unless zero-point motion prevents it. Heat can make such a structure stable, which harmonic phonons can't show.", "The sums over the modes don't count as values, since they need every mode to be real. With every imaginary mode, which is 1.3% of all, taken as a real one of the same size, the sums over the zone give a mean frequency of 345 cm⁻¹, a zero-point energy of 64.2 meV per atom, and at 298 K an entropy of 22.2 and a heat capacity of 19.2 J/(K·mol of atoms). The lowest gap in the spectrum runs from 454 to 468 cm⁻¹."]}, "run_times": {"this_property": ["Our DFT code, r²SCAN single point, 43 runs (24 atoms, 32 k-points): 41 to 56 s each on 4 vCPUs (Intel Xeon), summing to 34 min.", "Our DFT code, r²SCAN single point, 137 runs (48 atoms, 16 k-points): 13 to 55 s each on 16 vCPUs (Intel Xeon), summing to 58 min.", "Our DFT code, r²SCAN DFPT permittivity and Born charges with their ground state (24 atoms, 24 k-points, further k-points of its own for the field's response): 29 s on 16 vCPUs (Intel Xeon).", "phonopy, phonon spectrum and thermal properties from given force constants (24 atoms): 12 s on 4 vCPUs (Intel Xeon).", "phonopy, phonon density of states from given force constants (24 atoms): 4 s on 4 vCPUs (Intel Xeon).", "phonopy, phonon dispersion from given force constants (24 atoms): 3 s on 4 vCPUs (Intel Xeon).", "Together these used 18 vCPU-hours."]}}